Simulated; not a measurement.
{"formula": "CaSb2Te4", "space_group": "R-3m", "property": "infrared spectrum", "method": {"name": "r²SCAN+rVV10, from the harmonic vibrations at Γ and the Born charges, with the response to a field in r²SCAN", "program": "dft", "known_error": "In our tests of r²SCAN on 200 measured infrared and Raman lines of 41 crystals, half of the frequencies were within 1.6% and nine in ten within 7%, soft ones worst, but no intensity was compared with a measurement."}, "notes": ["By symmetry, the optical modes are 3A1g + 3Eg, seen in Raman spectra alone; and 3A2u + 3Eu, seen in infrared spectra alone.", "Only a few kinds of bond are examined in naming a mode's motion, so it may also stretch others.", "The lines are at their harmonic, transverse frequencies. Stability away from Γ wasn't calculated. Intensities are areas, averaged over directions and for a mole of the formula as it's written. A relative one has the largest as 100, and is null where symmetry forbids the line. Brackets give the direction of the field that is absorbed. Only the main shares of the kinetic energy are given.", "The remaining notes are on the crystal's structure and ground state.", "The ground state's two gaps alone don't show whether spin–orbit coupling has inverted the bands.", "Without spin–orbit coupling, a narrow gap in r²SCAN+rVV10 of a compound of Sb, Te, Hg or Tl can be too wide as well as too narrow.", "With spin–orbit coupling a gap in r²SCAN+rVV10 is usually too narrow, unless the bands are inverted, so it needn't be nearer the real one than the gap without."], "caution": "Some of these results are doubtful; see the notes after them.", "values": {"infrared_active_lines": 6, "strongest_line_cm-1": 61, "its_intensity_km_per_mol": 1210, "total_intensity_km_per_mol": 3511, "highest_polar_longitudinal_frequency_cm-1": 226, "lines": [{"frequency_cm-1": 32, "symmetry": "Eg", "relative_intensity": null, "raman_active": true, "kinetic_energy": "Sb 55%, Te 45%"}, {"frequency_cm-1": 51, "symmetry": "A1g", "relative_intensity": null, "raman_active": true, "kinetic_energy": "Te 63%, Sb 37%"}, {"frequency_cm-1": 61, "symmetry": "Eu (⊥ c)", "relative_intensity": 100, "raman_active": false, "kinetic_energy": "Te 49%, Sb 44%", "motion": "stretches Sb–Te"}, {"frequency_cm-1": 86, "symmetry": "Eg", "relative_intensity": null, "raman_active": true, "kinetic_energy": "Te 79%, Sb 21%", "motion": "stretches Sb–Te"}, {"frequency_cm-1": 93, "symmetry": "A2u (∥ c)", "relative_intensity": 6, "raman_active": false, "kinetic_energy": "Te 89%"}, {"frequency_cm-1": 102, "symmetry": "Eu (⊥ c)", "relative_intensity": 95, "raman_active": false, "kinetic_energy": "Te 71%, Sb 25%", "motion": "stretches Sb–Te"}, {"frequency_cm-1": 111, "symmetry": "Eg", "relative_intensity": null, "raman_active": true, "kinetic_energy": "Te 76%, Sb 24%", "motion": "stretches Sb–Te"}, {"frequency_cm-1": 119, "symmetry": "A1g", "relative_intensity": null, "raman_active": true, "kinetic_energy": "Te 100%"}, {"frequency_cm-1": 162, "symmetry": "Eu (⊥ c)", "relative_intensity": 37, "raman_active": false, "kinetic_energy": "Ca 83%, Te 16%", "motion": "stretches Ca–Te"}, {"frequency_cm-1": 164, "symmetry": "A2u (∥ c)", "relative_intensity": 19, "raman_active": false, "kinetic_energy": "Sb 55%, Te 39%", "motion": "stretches Sb–Te"}, {"frequency_cm-1": 174, "symmetry": "A1g", "relative_intensity": null, "raman_active": true, "kinetic_energy": "Sb 63%, Te 37%", "motion": "stretches Sb–Te"}, {"frequency_cm-1": 206, "symmetry": "A2u (∥ c)", "relative_intensity": 33, "raman_active": false, "kinetic_energy": "Ca 86%", "motion": "stretches Ca–Te"}]}, "structure": {"cell": {"a": 4.341, "c": 42.361}, "sites": [["Ca", "3a", 0, 0, 0], ["Sb", "6c", 0, 0, 0.4254], ["Te", "6c", 0, 0, 0.1309], ["Te", "6c", 0, 0, 0.2885]], "relaxed_in": "r²SCAN+rVV10", "starting_structure": "a calculated one, made by putting other elements into a structure from the Materials Project or the Crystallography Open Database and relaxing it with the learned potential PET-OMat"}, "ground_state": {"method": "r²SCAN+rVV10", "program": "dft", "energy_above_hull_meV_per_atom": 39, "magnetic_order": "none"}, "notes_on_the_results": {"notes": ["The second strongest line, at 102 cm⁻¹, is 95% as strong as the strongest, so a small error could make them change places.", "The Born charges, as means over directions and each element's atoms, are 2.95 for Ca, 5.30 for Sb and −3.39 for Te. A line's dipole needn't follow from the mean Born charges, since their principal values run from 2.35 to 4.14 for Ca, from 2.08 to 6.91 for Sb and from −4.35 to −0.38 for Te.", "Spin–orbit coupling may invert the bands, and these values, which leave it out, could then be far off."]}, "run_times": {"this_property": ["r²SCAN+rVV10 finite-difference Γ-point phonons with their ground state (7 atoms, 196 k-points): 5 s on one H100 GPU.", "r²SCAN DFPT permittivity and Born charges with their ground state (7 atoms, 196 k-points, further k-points of its own for the field's response): 29 s on 16 vCPUs (AMD EPYC).", "Together these used 7.7 vCPU-minutes and 5 s of an H100."]}}